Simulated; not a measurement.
{"formula": "Hf3Ga3Al2", "space_group": "Cmcm", "property": "optical response and colour of a metal", "method": {"name": "r²SCAN", "program": "dft", "known_error": "In our tests on 21 metals, its reflectance near 633 nm missed the measured one by 4 percentage points in the median, but by 19 to 28 in copper, TiN and AuAl₂, and in an earlier test by 38 in VN."}, "notes": ["The spectrum is that of independent particles, without local fields or spin–orbit coupling. The free electrons' damping isn't calculated, but taken as 0.1 eV. The transitions between bands are smeared by 0.1 eV, and their lifetimes, which would smooth peaks and dips, are left out.", "A reflectance is a flat surface's at normal incidence, and the colour is that of its mirror reflection in daylight. They and ε are means over polarisations. The film is free-standing and has that mean ε, and the sunlight is AM1.5G. The sphere is far smaller than the wavelength, and a value for a range is a mean over photon energy.", "The lowest plasmon is taken as the first energy at which ε₁ rises through zero with an ε₂ under 2, or under 5 if that zero is sharp. The strongest peak of energy loss can lie far higher. Over 8 eV ε₁ often grazes zero, so the plasmon can be many eV wide, and another zero could have counted. Its energy hasn't been tested against measurement."], "structure": {"cell": {"a": 3.952, "b": 10.363, "c": 13.693}, "sites": [["Hf", "4c", 0, 0.142, 0.25], ["Hf", "8f", 0, 0.4392, 0.1155], ["Ga", "4c", 0, 0.8705, 0.25], ["Ga", "8f", 0, 0.1093, 0.0386], ["Al", "8f", 0, 0.2777, 0.6066]], "relaxed_in": "r²SCAN", "starting_structure": "a calculated one from the Alexandria database"}, "values": {"unscreened_plasma_energy_of_free_electrons_eV": 2.8, "least_unscreened_plasma_energy_over_polarisations_eV": 2.57, "polarisation_of_plasmon_and_onset": "along c", "lowest_plasmon_eV": 16.64, "interband_onset_eV": null, "reflectance_percent": {"450 nm": 50, "550 nm": 53, "633 nm": 52, "650 nm": 52}, "permittivity_at_633_nm": {"ε1": 6.0, "ε2": 23}, "interband_ε2": {"0.5 eV": 63, "0.75 eV": 41, "1 eV": 37, "1.25 eV": 32, "1.5 eV": 27, "2 eV": 23, "3 eV": 17, "5 eV": 12}, "colour_CIELAB": {"L*": 77, "a*": 0, "b*": 2, "C*": 2}, "sunlight_absorbed_by_an_opaque_piece_percent": 44, "daylight_through_a_10_nm_film_percent": 21, "width_of_hyperbolic_range_eV": 0.0, "absorption_of_a_small_sphere_in_water_um2_per_um3": {"400 to 700 nm": 12, "700 to 1350 nm": 4.7}, "mean_interband_ε2_from_800_to_2500_nm": 38}, "ground_state": {"method": "r²SCAN", "program": "dft", "energy_above_hull_meV_per_atom": 29, "magnetic_order": "none"}, "notes_on_the_results": {"notes": ["The free electrons' plasma energy is 2.80 eV (2.8 along a, 2.6 along b and 3.0 along c). The plasmon is given for light polarised along c, where the crystal conducts best. That polarisation's ε₁ first rises through zero at 1.55 eV, but with an ε₂ of 21 that is too damped to count as a plasmon. The lowest zero that is sharp, or has little loss, is the plasmon at 16.64 eV.", "For light polarised along c, the ε₂ of the transitions between bands is already over 1 at 0.3 eV, the lowest energy that is looked at, so no onset is given. A clear window, in which it stays under 1 just above the plasmon, is looked for only where the plasmon lies under 5 eV.", "At 633 nm, depending on the polarisation, it reflects 53% along a, 53% along b and 49% along c, a contrast of 4 points.", "The absorption of a small sphere of it in water has no strong, clear peak between 0.5 and 5 eV, but rises to 44 μm² per μm³ by 5 eV. The sphere's plasmon needs ε₁ near −3.5 and a small ε₂.", "From 0.33 eV to 1.54 eV, ε₁ is negative for one polarisation and positive for another, and that is the widest of several such stretches. But to count as hyperbolic it has to be larger in size than ε₂ in both, and no such range is 0.05 eV wide. Within that stretch it comes nearest at 0.60 eV, where ε is 11 + 38i along a, 8.7 + 59i along b and −19 + 67i along c."]}, "run_times": {"this_property": ["r²SCAN single point with independent-particle optics (16 atoms, 288 k-points, 144-point k-mesh for the optics, 237 bands, k·p interpolation between the k-points): 62 s on 16 vCPUs (AMD EPYC)."]}}